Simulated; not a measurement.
{"defect": "Al in place of Hf", "place": "10.5 Å from the electrode's outer plane at interface 1, in the monoclinic HfO₂", "stack": "monoclinic HfO₂(010) between W(110) electrodes", "series": ["Al in place of the oxide's cation, in a stack of monoclinic HfO₂(010) between W(110) electrodes, by its depth", "Impurities in place of the oxide's cation in the middle of the oxide, in a stack of monoclinic HfO₂(010) between W(110) electrodes, by the element", "Al in place of the oxide's cation in the middle of the oxide, for monoclinic HfO₂ between electrodes, by the electrode"], "model": "The clean cell has 243 atoms and an area of 107 Å², with sides of 10.6 and 10.2 Å. It repeats the electrode and the oxide with no vacuum, so it's a shorted capacitor with two interfaces, whose outer planes of metal are 21.1 Å apart. The electrode is 5 atomic planes of bcc W(110). It's strained by +1.9% and −1.6% in the plane, to fit the oxide, which has r²SCAN's lattice. The oxide has its exact formula, with no further oxygen for the electrode. From interface 1 to 2, its planes of 8 cations have 8, 16, 16, 16, 16, 16, 16 and 8 O atoms before, between and after them. The learned potential PET-MAD annealed its faces from 2200 K, with springs that kept the electrode whole and the layers from mixing. r²SCAN took the lowest of 3 such stacks, tried 14 local disturbances on it (none of the last round lowered it by over 0.06 eV), and relaxed its atoms and period. It is one model, and a real interface has many structures.", "method": "Plane-wave PAW DFT, with waves that fade out about a cutoff of 510 eV and end at 561, a shifted 2×2×1 k-mesh and 0.2 eV of Gaussian smearing, extrapolated to none. The meta-GGA r²SCAN and the screened hybrid HSE06 each relaxed all the atoms, and the meta-GGA LAK is a single point on r²SCAN's structures. Each functional's last run had a search for lower electronic states, and a free spin unless a note says otherwise. A hybrid gives the oxide the widest gap of these, and is the least suited to the metal. The learned potential PET-MAD relaxed 14 starts at this site. r²SCAN relaxed 4 of the resulting forms, and then the lowest with its ions moved as for a higher and a lower charge. HSE06 began from r²SCAN's lowest, from any near rival of another charge, and with those moves if a level lay near the Fermi level. Before r²SCAN's lowest form was chosen, another learned potential relaxed 64 distortions of the best so far, which gave no new form to try. The lattice is the clean stack's. Every formation energy includes r²SCAN's step to a 4×4×1 mesh, which is −0.01 eV. The oxide's band edges are its bulk's in the same functional, lined up by the potential at its inner atoms. The cell is neutral, so any charge on the defect comes from the electrodes, whose Fermi level sets it. Every value is for this cell's 9.4 × 10¹³ defects per cm², with no correction to a lone defect. Inside the oxide that density favours smaller charges, lowers a positive defect's levels and raises a negative one's. No value has vibrations or temperature.", "known_errors": "Against 10 measured barriers for electrons, in stacks with stoichiometric interfaces, HSE06 was 1.34 eV off on average (42% of their size), mostly too low. That failed our check, as it did no better between like cases than predicting no change. Against 8 measured barriers for electrons, in stacks with oxidised interfaces, HSE06 was 0.80 eV off on average (25% of their size), mostly too low. That failed our check, as it did no better between like cases than predicting no change. A defect's shift of the barrier had the measured sign in 9 of 9 cases in HSE06, as a median over sites, though 7 of those medians were under 0.1 eV. No formation energy or size of a shift was checked. Where this model's barriers differ from a real gate's, a defect inside the oxide can take another charge there, and its energy differs by about its charge times that. In r²SCAN, doubling the cell's area (at one k-point) lowered the formation energies of charged defects inside the oxide by 0.07 to 0.21 eV in HfO₂ (four cases, averaging 3.5% of their mean size) and by 0.4 to 0.5 eV in SiO₂ (three, 23%). It moved two in amorphous Al₂O₃ by −0.1 and +0.7 eV, the second of which had rebuilt the small cell's glass, and two at an interface by up to 0.06 eV. A harder search, from other random starts, agreed within 0.02 eV in 22 of 23 sampled cases, and lowered one O vacancy in a glass by 1.4 eV (23%). Both used only PET-MAD. Further starts from another learned potential lowered 5 of 50 cases by over 0.1 eV, by a median of 0.4 eV (19%) and up to 4.8, and the method says whether this case had those. No search annealed, so a lower form can still be missed, above all in a glass.", "conventions": "A formation energy exchanges atoms with fcc Al and hcp Hf. A solid element has its r²SCAN structure and no spin, and a hybrid's energy for a metal is a doubtful zero. Edges and peaks count from the Fermi level, and the near atoms' places from the defect, with z rising through the oxide from interface 1 to 2. The barrier runs from the Fermi level to the oxide's conduction edge, and HSE06's is for its own relaxed stack. The bands' shift fades towards a far electrode because the two are shorted. A peak is one in the density of Kohn–Sham states on the oxide's atoms near the defect, between −5 and +2.8 eV, and isn't a charge transition level. An orbital of both spins that lay wholly on those atoms would count as two states. The defect's charge state counts from the clean site, and is inferred from the count of electrons, the spin and the electrode's gain of Bader electrons, where those agree. Other charge states are given if they were found within 0.7 eV in r²SCAN, or 0.35 in HSE06. The electrode's gain is a tenth to four fifths of the charge, since the oxide's polarisation offsets part of it, and its outer layer can take part.", "the_site_in_the_clean_stack_in_r²SCAN": [{"atom": "Hf159", "bonds_angstrom": ["O 2.04", "O 2.05", "O 2.13", "O 2.13", "O 2.16", "O 2.25", "O 2.27"], "bader_charge": 2.73}], "formation_energy_eV": {"HSE06": 2.3, "LAK": 2.19, "r²SCAN": 2.21}, "inferred_charge_state": {"HSE06": "−1", "LAK": "−1", "r²SCAN": "−1"}, "electron_barrier_of_the_clean_interface_eV": {"HSE06": 1.44, "LAK": 1.17, "r²SCAN": 1.04}, "agreement_of_the_functionals": {"formation_energy": "the same sign in all, with a spread of 0.11 eV, or 5% of its mean size"}, "relaxed_structure": {"HSE06": {"bonds_angstrom": {"Al244": {"O167": 1.85, "O154": 1.93, "O143": 1.93, "O171": 2.05, "O144": 2.07, "O174": 2.14}}, "largest_move_of_a_host_atom_angstrom": {"within 5 Å": 0.32, "beyond": 0.12}, "near_atoms_angstrom": {"Al244": [0.0, 0.0, 0.0], "O167": [-0.12, 1.55, 1.0], "O154": [1.54, 0.89, -0.74], "O143": [-1.04, 0.73, -1.45], "O171": [-1.35, -1.02, 1.17], "O144": [0.94, -1.49, -1.1], "O174": [1.21, -0.98, 1.46], "O149": [-1.76, -1.79, -1.33], "Hf162": [1.58, 2.61, 0.35], "Hf138": [2.44, -0.17, -2.19], "Hf181": [-0.21, -2.35, 2.43], "Hf160": [2.39, -2.39, 0.34], "O178": [2.51, 1.56, 1.81], "Hf139": [-2.79, -0.23, -2.19], "Hf133": [-0.24, -2.42, -2.6], "O179": [-2.77, 1.57, 1.78], "O146": [0.23, 3.49, -1.18]}}, "r²SCAN": {"bonds_angstrom": {"Al244": {"O167": 1.85, "O154": 1.93, "O143": 1.94, "O171": 2.05, "O144": 2.08, "O174": 2.11}}, "largest_move_of_a_host_atom_angstrom": {"within 5 Å": 0.33, "beyond": 0.11}}}, "electrons": {"HSE06": {"oxide_edges_nearest_the_defect_in_the_clean_stack_eV": {"valence": -4.05, "conduction": 1.63}, "those_edges_as_the_layer_of_defects_shifts_them_eV": {"valence": -3.81, "conduction": 1.87}, "peaks_that_it_adds_in_that_gap": "none found", "bader_electrons_gained_by_the_electrode": -0.26, "bader_charges": {"Al244": 2.59, "O167": -1.46, "O154": -1.44, "O143": -1.46, "O171": -1.48, "O144": -1.48, "O174": -1.44}, "their_changes_from_the_clean_stack": {"O167": -0.09, "O154": -0.08, "O143": -0.1, "O171": -0.07, "O144": -0.06, "O174": -0.03}, "spin_on_the_near_atoms_muB": 0.0, "shift_of_the_oxide's_bands_eV_by_distance_from_that_interface": {"4 Å": 0.09, "7 Å": 0.2, "11 Å": 0.23, "14 Å": 0.16, "17 Å": 0.06}}, "LAK": {"oxide_edges_nearest_the_defect_in_the_clean_stack_eV": {"valence": -3.42, "conduction": 1.38}, "those_edges_as_the_layer_of_defects_shifts_them_eV": {"valence": -3.16, "conduction": 1.65}, "peaks_that_it_adds_in_that_gap": "none found", "bader_electrons_gained_by_the_electrode": -0.26, "bader_charges": {"Al244": 2.6, "O167": -1.46, "O154": -1.44, "O143": -1.46, "O171": -1.48, "O144": -1.48, "O174": -1.45}, "their_changes_from_the_clean_stack": {"O167": -0.1, "O154": -0.07, "O143": -0.1, "O171": -0.07, "O144": -0.06, "O174": -0.04}, "spin_on_the_near_atoms_muB": 0.0, "shift_of_the_oxide's_bands_eV_by_distance_from_that_interface": {"4 Å": 0.11, "7 Å": 0.23, "11 Å": 0.26, "14 Å": 0.18, "17 Å": 0.08}}, "r²SCAN": {"oxide_edges_nearest_the_defect_in_the_clean_stack_eV": {"valence": -3.34, "conduction": 1.24}, "those_edges_as_the_layer_of_defects_shifts_them_eV": {"valence": -3.09, "conduction": 1.49}, "peaks_that_it_adds_in_that_gap": "none found", "bader_electrons_gained_by_the_electrode": -0.24, "bader_charges": {"Al244": 2.6, "O167": -1.44, "O154": -1.42, "O143": -1.44, "O171": -1.46, "O144": -1.46, "O174": -1.43}, "their_changes_from_the_clean_stack": {"O167": -0.1, "O154": -0.08, "O143": -0.11, "O171": -0.07, "O144": -0.07, "O174": -0.04}, "spin_on_the_near_atoms_muB": 0.0, "shift_of_the_oxide's_bands_eV_by_distance_from_that_interface": {"4 Å": 0.1, "7 Å": 0.21, "11 Å": 0.25, "14 Å": 0.17, "17 Å": 0.07}}}, "run_times": ["search of the defect's forms with the learned potential PET-MAD (243 atoms): 141 s on 16 vCPUs (AMD EPYC).", "relaxation with r²SCAN (243 atoms): 144 s on 16 vCPUs (AMD EPYC).", "single point with r²SCAN, 4 runs (243 atoms): 370 to 2,823 s each on 32 vCPUs (AMD EPYC, AMD EPYC 9755).", "relaxation with r²SCAN, 6 runs (243 atoms): 443 to 2,056 s each on 32 vCPUs (AMD EPYC, AMD EPYC 9755).", "relaxations with a learned potential, and not DFT (243 atoms): 13 s on one shared H100.", "single point with HSE06, 2 runs (243 atoms): 525 to 531 s each on one H200.", "relaxation with HSE06 (243 atoms): 44 s on one H200.", "relaxation with HSE06 (243 atoms): 1,702 s on 60 vCPUs (AMD EPYC).", "single point with HSE06 (243 atoms): 449 s on one H100.", "single point with LAK, 2 runs (243 atoms): 4,608 to 6,727 s each on 32 vCPUs (AMD EPYC, AMD EPYC 9755)."]}